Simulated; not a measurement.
{"formula": "BaSc2Si3O10", "space_group": "P2_1/m", "property": "phonon spectrum", "method": {"name": "harmonic phonons by finite displacements in r²SCAN", "program": "The DFT code for the forces and phonopy 4.13 for the interpolation, with our own scripts for the force constants and sums", "known_error": "In our tests of r²SCAN on insulators without moments, the highest optical frequency at Γ, without any longitudinal shift, was typically 1.3% from the measured one (91 crystals) and the entropy at 298 K 1.2% (62), with nine in ten within about 6 and 4%, but one soft polar mode was 30% too low."}, "notes": ["The force constants are from frozen waves at 8 distinct wavevectors, on a superlattice that is at least 10 Å across.", "The LO–TO splitting is from Born charges and ε∞ found by perturbation theory with r²SCAN.", "The optical frequencies at Γ are without the shift of the longitudinal modes.", "The sums over the modes are given whether or not the crystal survives to each temperature, and leave out anharmonicity and thermal expansion.", "An instability between the calculated wavevectors could be missed, as could a weak one to a uniform strain.", "The Debye temperature is that of a Debye spectrum with the same mean frequency, and can lie far from the usual one, which rests on the sound waves.", "The dispersion's lines are in the reciprocal axes of the conventional cell, and run from Γ up to the wave that doubles the primitive cell. A point with * is interpolated, which is least sure for the lowest branches, and can make a real mode imaginary. At ζ = 0 the longitudinal modes have their shift for that direction. Only the lowest and the highest modes are listed, and … stands for the rest.", "Wavevectors q are in the reciprocal axes of the conventional cell.", "The remaining notes are on the crystal's structure and ground state.", "The gap in r²SCAN is typically 20 to 30% too narrow, by our tests."], "structure": {"cell": {"a": 5.281, "b": 11.948, "c": 6.602, "beta": 107.19}, "sites": [["Ba", "2e", 0.2396, 0.25, 0.4758], ["Sc", "4f", 0.1518, 0.6018, 0.1777], ["Si", "2e", 0.427, 0.25, 0.0121], ["Si", "4f", 0.3028, 0.5537, 0.7104], ["O", "2e", 0.1238, 0.25, 0.8614], ["O", "2e", 0.6539, 0.25, 0.8928], ["O", "4f", 0.102, 0.5424, 0.8577], ["O", "4f", 0.1482, 0.6116, 0.4865], ["O", "4f", 0.4566, 0.0608, 0.6989], ["O", "4f", 0.4587, 0.1424, 0.1686]], "relaxed_in": "r²SCAN", "starting_structure": "a measured one from the Crystallography Open Database"}, "values": {"has_imaginary_modes": false, "highest_frequency_cm-1": 1099, "optical_frequencies_at_gamma_cm-1": [81, 85, 91, 92, 103, 106, 121, 126, 131, 137, 149, 151, 152, 161, 172, 172, 184, 187, 192, 219, 224, 238, 240, 245, 251, 251, 260, 261, 275, 277, 287, 287, 293, 295, 306, 326, 328, 331, 338, 342, 350, 358, 361, 364, 367, 374, 375, 392, 397, 415, 420, 433, 445, 465, 469, 469, 469, 471, 496, 503, 511, 535, 539, 545, 547, 550, 563, 577, 581, 667, 672, 712, 720, 840, 843, 874, 891, 892, 903, 908, 913, 940, 940, 966, 969, 973, 976, 1001, 1023, 1026, 1050, 1051, 1086], "highest_longitudinal_frequency_at_gamma_cm-1": 1099, "frequencies_at_zone_boundary_cm-1": {"q = (0, 1/2, 0)": [45, 45, 57, 57, 86, 86, 99, 99, 108, 108, 134, 134, 137, 137, 149, 149, 167, 167, 175, 175, 200, 200, 221, 221, 236, 236, 250, 250, 260, 260, 262, 262, 282, 282, 300, 300, 310, 310, 321, 321, 336, 336, 352, 352, 360, 360, 364, 364, 376, 376, 402, 402, 411, 411, 441, 441, 466, 466, 480, 480, 488, 488, 510, 510, 542, 542, 552, 552, 563, 563, 594, 594, 669, 669, 717, 717, 844, 844, 880, 880, 902, 902, 912, 912, 940, 940, 967, 967, 975, 975, 1023, 1023, 1050, 1050, 1089, 1089], "q = (1/2, 0, 1/2)": [68, 75, 76, 77, 110, 111, 119, 137, 139, 144, 147, 153, 157, 164, 166, 171, 184, 187, 188, 191, 193, 198, 209, 229, 230, 245, 249, 256, 257, 268, 277, 277, 292, 295, 298, 304, 313, 321, 321, 330, 334, 339, 342, 349, 349, 350, 362, 363, 372, 389, 406, 409, 411, 415, 420, 422, 444, 458, 466, 474, 477, 484, 505, 515, 515, 524, 545, 547, 559, 568, 571, 583, 669, 703, 718, 718, 841, 846, 858, 880, 888, 906, 938, 944, 949, 952, 977, 982, 998, 1002, 1022, 1032, 1035, 1051, 1052, 1064], "q = (0, 1/2, 1/2)": [70, 70, 84, 84, 99, 99, 116, 116, 118, 118, 124, 124, 142, 142, 148, 148, 180, 180, 189, 189, 196, 196, 209, 209, 230, 230, 250, 250, 260, 260, 278, 278, 291, 291, 301, 301, 315, 315, 321, 321, 337, 337, 348, 348, 356, 356, 374, 374, 394, 394, 400, 400, 415, 415, 429, 429, 462, 462, 474, 474, 480, 480, 491, 491, 519, 519, 551, 551, 570, 570, 588, 588, 672, 672, 719, 719, 847, 847, 871, 871, 926, 926, 939, 939, 945, 945, 961, 961, 983, 983, 1019, 1019, 1037, 1037, 1089, 1089], "q = (1/2, 1/2, 1/2)": [71, 71, 82, 82, 109, 109, 132, 132, 142, 142, 150, 150, 152, 152, 172, 172, 184, 184, 192, 192, 198, 198, 220, 220, 232, 232, 248, 248, 266, 266, 277, 277, 292, 292, 307, 307, 312, 312, 334, 334, 335, 335, 341, 341, 356, 356, 370, 370, 372, 372, 395, 395, 410, 410, 424, 424, 458, 458, 476, 476, 489, 489, 493, 493, 527, 527, 542, 542, 562, 562, 580, 580, 684, 684, 720, 720, 842, 842, 867, 867, 899, 899, 943, 943, 949, 949, 977, 977, 1004, 1004, 1028, 1028, 1045, 1045, 1056, 1056], "q = (0, 0, 1/2)": [72, 73, 75, 82, 100, 108, 108, 108, 110, 126, 129, 132, 141, 141, 157, 159, 166, 169, 174, 188, 196, 200, 216, 223, 228, 234, 241, 251, 257, 266, 279, 281, 281, 290, 298, 305, 306, 311, 328, 328, 332, 337, 351, 354, 360, 366, 370, 372, 386, 390, 403, 407, 407, 416, 419, 444, 460, 463, 464, 467, 480, 482, 492, 508, 516, 522, 528, 562, 572, 577, 585, 591, 672, 677, 708, 724, 844, 851, 869, 873, 923, 932, 936, 938, 940, 944, 962, 975, 976, 986, 1006, 1030, 1033, 1042, 1082, 1092], "q = (1/2, 0, 0)": [75, 79, 83, 84, 100, 100, 107, 107, 126, 127, 133, 145, 153, 156, 161, 164, 166, 166, 169, 186, 197, 208, 228, 231, 233, 234, 245, 249, 252, 261, 270, 272, 285, 289, 290, 292, 298, 303, 315, 328, 329, 337, 348, 352, 353, 356, 362, 369, 373, 383, 396, 410, 412, 418, 419, 424, 453, 459, 474, 478, 498, 504, 511, 516, 533, 539, 540, 542, 563, 563, 569, 582, 665, 682, 705, 734, 845, 852, 865, 888, 905, 906, 910, 922, 938, 949, 975, 976, 984, 1008, 1016, 1031, 1036, 1047, 1053, 1086], "q = (1/2, 1/2, 0)": [75, 75, 85, 85, 98, 98, 114, 114, 123, 123, 139, 139, 153, 153, 162, 162, 166, 166, 184, 184, 202, 202, 226, 226, 232, 232, 252, 252, 254, 254, 268, 268, 284, 284, 294, 294, 299, 299, 325, 325, 330, 330, 352, 352, 363, 363, 366, 366, 382, 382, 386, 386, 412, 412, 421, 421, 468, 468, 482, 482, 497, 497, 509, 509, 523, 523, 546, 546, 569, 569, 576, 576, 668, 668, 723, 723, 848, 848, 875, 875, 907, 907, 917, 917, 942, 942, 980, 980, 987, 987, 1026, 1026, 1046, 1046, 1068, 1068]}, "dispersion_cm-1": {"(ζ, 0, 0)": {"ζ = 0": [0, 0, 0, 81, 85, 91, 92, 106, 114, 121, 131, 132, 137, 149, 151, 152, 161, "…", 1023, 1050, 1051, 1079, 1097], "ζ = 1/4*": [59, 64, 77, 84, 89, 90, 93, 101, 116, 123, 131, 135, 136, 148, 166, "…", 1025, 1045, 1046, 1068, 1089], "ζ = 1/2": [75, 79, 83, 84, 100, 100, 107, 107, 126, 127, 133, 145, 153, 156, 161, "…", 1031, 1036, 1047, 1053, 1086]}, "(0, ζ, 0)": {"ζ = 0": [0, 0, 0, 81, 91, 92, 94, 103, 108, 122, 127, 131, 137, 151, 151, 152, 161, "…", 1026, 1050, 1051, 1086, 1091], "ζ = 1/4*": [21, 30, 45, 70, 77, 94, 102, 103, 105, 119, 124, 134, 138, 148, 149, "…", 1025, 1050, 1051, 1087, 1091], "ζ = 1/2": [45, 45, 57, 57, 86, 86, 99, 99, 108, 108, 134, 134, 137, 137, 149, 149, 167, 167, 175, 175, 200, 200, 221, 221, 236, 236, 250, 250, 260, 260, "…", 967, 967, 975, 975, 1023, 1023, 1050, 1050, 1089, 1089]}, "(0, 0, ζ)": {"ζ = 0": [0, 0, 0, 81, 85, 91, 92, 106, 108, 121, 131, 131, 137, 149, 151, 152, 161, "…", 1023, 1050, 1051, 1076, 1097], "ζ = 1/4*": [44, 50, 80, 86, 90, 98, 100, 104, 113, 123, 124, 137, 142, 143, 147, "…", 1024, 1041, 1048, 1079, 1094], "ζ = 1/2": [72, 73, 75, 82, 100, 108, 108, 108, 110, 126, 129, 132, 141, 141, 157, 159, 166, "…", 1030, 1033, 1042, 1082, 1092]}}, "density_of_states": {"bin_width_cm-1": 100, "percent_of_modes": [5, 17, 15, 16, 12, 10, 2, 2, 5, 10, 7]}, "mean_frequency_cm-1": 461, "mean_frequency_by_element_cm-1": {"Ba": 101, "Sc": 281, "Si": 591, "O": 494}, "debye_temperature_of_the_mean_frequency_K": 884, "widest_gap_cm-1": 106, "branch_groups": [{"branches": 72, "range_cm-1": [0, 608], "kinetic_energy_percent": {"O": 61, "Sc": 16, "Si": 14}}, {"branches": 4, "range_cm-1": [664, 734], "kinetic_energy_percent": {"Si": 50, "O": 48}}, {"branches": 20, "range_cm-1": [840, 1099], "kinetic_energy_percent": {"O": 69, "Si": 30}}], "zero_point_energy_meV_per_atom": 85.7, "vibrational_free_energy_meV_per_atom": {"50 K": 86, "100 K": 84, "200 K": 77, "298 K": 63, "600 K": -11, "1000 K": -161}, "vibrational_entropy_J_per_K_mol_atoms": {"50 K": 1.0, "100 K": 3.8, "200 K": 10.4, "298 K": 16.3, "600 K": 30.1, "1000 K": 41.8}, "isochoric_heat_capacity_J_per_K_mol_atoms": {"50 K": 2.2, "100 K": 6.4, "200 K": 12.9, "298 K": 16.8, "600 K": 21.9, "1000 K": 23.7}, "isochoric_specific_heat_at_298_K_J_per_g_K": 0.57, "mean_on_site_force_constant_N_per_m": {"Ba": 103, "Sc": 251, "Si": 738, "O": 309}, "rms_displacement_along_one_axis_at_298_K_Å": {"Ba": 0.085, "Sc": 0.068, "Si": 0.065, "O": 0.087}, "rms_displacement_along_one_axis_at_0_K_Å": {"Ba": 0.037, "Sc": 0.041, "Si": 0.04, "O": 0.057}, "rms_displacement_by_axis_at_298_K_Å": {"Ba": {"a": 0.086, "b": 0.089, "c": 0.075}, "Sc": {"a": 0.07, "b": 0.068, "c": 0.065}, "Si": {"a": 0.063, "b": 0.067, "c": 0.063}, "O": {"a": 0.084, "b": 0.088, "c": 0.086}}}, "ground_state": {"method": "r²SCAN", "program": "dft", "energy_above_hull_meV_per_atom": 0, "magnetic_order": "none"}, "notes_on_the_results": {"notes": ["The zone's boundary is listed only where a wave doubles the cell. The softest mode there has 33% of its kinetic energy on O, 32% on Ba, 18% on Sc and 17% on Si, and moves the atoms mostly along c."]}, "run_times": {"this_property": ["r²SCAN single point, 227 runs: from 14 s (32 atoms, 48 k-points) to 51 s (64 atoms, 24 k-points) on 16 vCPUs (AMD EPYC), summing to 1.9 h.", "r²SCAN DFPT permittivity and Born charges with their ground state (32 atoms, 24 k-points, further k-points of its own for the field's response): 26 s on 16 vCPUs (AMD EPYC).", "phonopy, phonon spectrum and thermal properties from given force constants (32 atoms): 12 s on 4 vCPUs (Intel Xeon).", "phonopy, phonon density of states from given force constants (32 atoms): 5 s on 4 vCPUs (Intel Xeon).", "phonopy, phonon dispersion from given force constants (32 atoms): 3 s on 4 vCPUs (Intel Xeon).", "Together these used 31 vCPU-hours."]}}